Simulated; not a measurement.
{"formula": "CuTiF6", "space_group": "P-1", "property": "surface energy and band edges", "of": {"face": "(1 0 0)", "termination": "half a plane of Cu, with F at 0.61 Å beneath it as cut"}, "method": {"name": "r²SCAN on a slab, with HSE06 for the band edges that are marked so", "program": "dft", "known_error": "Magnets with a gap are untested, and on ten faces of other crystals ionisation energies were on average 0.8 eV too low in r²SCAN and 0.4 eV off in HSE06, and up to 1.7 and 1.1 too low."}, "notes": ["The slab was started in the crystal's magnetic order, and no other was tried at the face.", "The moments are sizes, for each element's outermost atoms, however deep those lie. Each is within a sphere whose radius is about 0.4 of its atom's shortest bond, so a change in that bond at the face changes the value by that alone.", "The cut leaves half of one plane on each side, and a face that ends in a whole plane can have very different values.", "The cut breaks 12.5 Cu–F (1.92 to 2.21 Å) bonds per nm², for the two new faces together.", "The slab's atoms weren't shaken in DFT, so any distortion that orders the orbitals at the face may have been missed. In our tests with a U on six faces whose ions have a choice of orbitals, shaking lowered two surface energies, by 12 and 23%.", "The slab is bare and stoichiometric. A learned potential (PET-OMat) chose its cut and starting positions, from which r²SCAN relaxed it, with its middle held. A reconstruction may have been missed.", "The remaining notes are on the crystal's structure and ground state.", "r²SCAN can choose the wrong magnetic order, or give one to a crystal that really has none."], "caution": "Some of these results are doubtful; see the notes after them.", "structure": {"cell": {"a": 4.99, "b": 5.098, "c": 5.292, "alpha": 62.46, "beta": 89.75, "gamma": 61.79}, "sites": [["Cu", "1a", 0, 0, 0], ["Ti", "1f", 0.5, 0, 0.5], ["F", "2i", 0.1445, 0.1122, 0.2495], ["F", "2i", 0.2476, 0.1194, 0.7429], ["F", "2i", 0.3985, 0.4529, 0.2724]], "relaxed_in": "r²SCAN", "starting_structure": "a calculated one from the Materials Project", "slab": {"atoms": 160, "thickness_A": 21.1, "surface_cell": {"a": 10.2, "b": 10.58, "gamma": 62.5}}}, "values": {"surface_energy_J_per_m2": 0.31, "ionisation_energy_eV": 8.1, "electron_affinity_eV": 6.93, "ionisation_energy_hse06_eV": 10.13, "electron_affinity_hse06_eV": 5.58, "gap_at_face_eV": 1.17, "tensile_surface_stress_averaged_over_directions_N_per_m": -0.4, "outer_atoms_move_out_from_slab_middle_A": {"Cu": -1.41}, "moment_within_spheres_of_topmost_atoms_μB": {"Cu": 0.76}, "their_moment_within_spheres_in_the_crystal_μB": {"Cu": 0.8}}, "ground_state": {"method": "r²SCAN", "program": "dft", "energy_above_hull_meV_per_atom": 0, "magnetic_order": "antiferromagnetic"}, "notes_on_the_results": {"notes": ["Relaxing forms new Cu–F bonds of 1.90 Å in place of severed ones.", "It moves Cu atoms by up to 1.5 Å, so the values are of a face that has rearranged, and may no longer end as it was cut.", "The remaining notes are on the crystal's structure and ground state.", "Learned potentials relaxed some other structures of this formula and put them higher, and DFT didn't calculate them, so one may still be lower.", "Without a U, the gap in r²SCAN of a compound with moments on an open d shell can be several times too narrow."]}, "run_times": {"this_property": ["The learned potential PET-OMat, first guess at the structure, which DFT may not use (16 atoms): 13 s on 4 vCPUs (AMD EPYC).", "The learned potential PET-OMat, screening and relaxations of candidate slabs, 4 runs: from 3.0 min (at most 96 atoms, 1 face) to 8.2 min (at most 96 atoms, 12 faces) on 16 vCPUs (AMD EPYC), summing to 20 min.", "r²SCAN relaxation in a fixed cell, 6 runs (spin-polarised, cell with vacuum): from 62 s (48 atoms, 8 k-points, 5 steps) to 5.2 min (160 atoms, 4 k-points, 7 steps) on 16 vCPUs (AMD EPYC), summing to 12 min.", "r²SCAN single point, 12 runs (spin-polarised): from 11 s (16 atoms, 84 k-points) to 2.1 min (160 atoms, 4 k-points, cell with vacuum) on 16 vCPUs (AMD EPYC), summing to 9.6 min.", "r²SCAN single point with band energies, 3 runs (spin-polarised, cell with vacuum): from 2.3 min (80 atoms, 12 k-points, bands at 22 k-points) to 5.8 min (160 atoms, 4 k-points, bands at 14 k-points) on 16 vCPUs (AMD EPYC), summing to 10 min.", "r²SCAN single point with band energies (16 atoms, 40 k-points, bands at 1 k-point, spin-polarised): 16 s on 4 vCPUs (AMD EPYC).", "HSE06 single point with band energies (16 atoms, 40 k-points, bands at 4 k-points, spin-polarised): 49 s on 16 vCPUs (AMD EPYC).", "HSE06 single point, 3 runs (spin-polarised, cell with vacuum): from 3.0 min (48 atoms, 6 k-points) to 8.9 min (96 atoms, 4 k-points) on 16 vCPUs (AMD EPYC), summing to 15 min.", "Together these used 18 vCPU-hours.", "These runs were for 3 cuts of its faces together."]}}